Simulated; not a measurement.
{"material": "amorphous SiO₂/largely crystalline HfO₂ with an oxide layer of 50% Ca and 50% Ce, at 10.9×10¹⁴ cations/cm²", "family": "thinner and thicker dipole layers between amorphous silica and largely crystalline hafnia", "design": {"dopant": "Ca", "codopant": "Ce", "share": 50, "cations": 12}, "added_cations_1e14_per_cm2": {"Ca": 5.44, "Ce": 5.44}, "method": "Learned potentials made this structure. NEP89 quenched the two films, and PET-MAD relaxed them, and then, with every mass set to 25 u, melted the middle of the stack at 5000 K, held it at 3200 K for 4.5 ps, cooled it to 1400 K in 9 ps and then to 100 K, and relaxed it. r²SCAN at 500 eV (PAW, Γ point, dipole correction) then relaxed it for up to 12 steps, towards 0.12 eV/Å. Atoms tagged 0 stayed where the potentials put them, and those tagged 2 moved as one body. The undoped stacks' and crystalline oxides' values were calculated beforehand in the DFT code, with the same PAW files. A threshold shift is the vacuum step of a blank, which is the same stack with a layer of HfO₂, less this stack's. The blank's layer has as many cations as this one. What HSE06 adds to the blank is taken from a blank with eight. No cell was tested for whether bonds still join the silica to the hafnia.", "check_against_measurements": "At this dose the method failed its check. With La, Al and Y, mean shifts from the blank were 0.37 V off, where predicting no shift gives 0.29, though the three came out in the measured order. From the stack with no layer, which wasn't the check's zero, they were 0.20 V off. The measured values were interpolated or scaled from other doses, and the other elements and quantities are unchecked at this one. No measured shift was compared for Ca. No measured shift was compared for Ce.", "limits": "There is no silicon channel, gate metal or fixed charge, and the layer was put at the interface by hand. The potentials have no explicit long-range electrostatics. PET-MAD's energies favour large dipoles more than r²SCAN's do, so it probably exaggerates differences between layers. The slab's free faces can set its gap. The melt's height is fixed by an assumed volume for each oxide, which the added thickness mostly repeats.", "note": "This is one small glass. Its step scatters from glass to glass by 0.6 to 1.2 V, depending on the layer, so only the mean of many is a prediction. A state's shares are as the DFT code divides it among the atoms, and another division would give other shares.", "zero_of_the_shifts": "The blank only adds HfO₂ to HfO₂, which should shift nothing, yet its vacuum step lies 0.41 ± 0.05 V from that of the stack with no layer, for an unknown cause. So the zero of these shifts is unsure by about that much, and those from the blank were mostly more negative than the measured ones.", "threshold_shift_of_all_cells_V": {"mean": -0.842, "standard_error": 0.06, "cells": 122, "mean_from_the_stack_with_no_layer": -0.416}, "r2SCAN": {"vacuum_step_hafnia_less_silica_eV": -0.869, "slab_gap_eV": 1.774, "highest_filled_state_shares": {"O": 0.91, "Si": 0.0, "Hf": 0.02, "Ca": 0.02, "Ce": 0.05}, "lowest_empty_state_shares": {"O": 0.04, "Si": 0.0, "Hf": 0.0, "Ca": 0.0, "Ce": 0.95}, "threshold_shift_V": -0.53, "largest_force_left_eV_per_angstrom": 1.2, "dopants": {"Ca": {"effective_coordination_number": 4.7, "oxygen_bond_angstrom": 2.34, "share_of_its_oxygens_on_Si": 0.35, "share_of_its_oxygens_on_Hf": 0.35}, "Ce": {"effective_coordination_number": 4.92, "oxygen_bond_angstrom": 2.225, "share_of_its_oxygens_on_Si": 0.29, "share_of_its_oxygens_on_Hf": 0.38}}, "Si_O_Si_bridges": 44, "oxygens_on_one_Si": 8, "O_O_bonds": 0}, "structure_from_the_learned_potentials": {"cell_angstrom": [10.5, 10.5, 30.0], "elements": "O Si O O O Si Si Si Si O O Si O O Si O O Si O O O Si O O O O O Si Si Si O O O O O Si O Si O Si O O O Si Si O O O Si Si O O Si O Si O O O O O O Si O O Si O O O O O O Si Hf O O Hf O Hf O Hf O O Hf O Hf O O O O O Hf Hf Hf O O Hf O O O Hf O Hf O Hf O O O O Hf Hf Hf Hf O Hf O O O Hf O O O O O Hf O Hf O O O O Hf O O O O Hf O O O O O Hf O O O O O Ca O Ce O O Ca O O Ce Ca O Ca O Ce O Ce Ce O Ca O O O Ca Ce O O O", "tags": "000101101000011110101101111000110100010111000001100111101000011001010111222211211122221111112221221122221111221112222112212122111112211121222211111111111111111111111111111111", "positions_angstrom": [[9.705, 2.914, 5.206], [5.353, 4.503, 6.617], [2.316, 9.972, 5.731], [6.089, 3.662, 10.541], [0.91, 6.389, 7.547], [9.177, 6.337, 11.916], [4.361, 0.997, 13.393], [0.956, 6.766, 5.948], [1.465, 7.058, 11.632], [6.154, 0.969, 7.813], [7.594, 1.298, 5.645], [10.492, 2.656, 8.357], [0.578, 3.699, 7.261], [7.434, 8.719, 9.797], [4.862, 2.667, 10.934], [1.478, 7.167, 10.005], [1.702, 10.135, 10.484], [9.18, 1.547, 5.983], [5.108, 9.851, 9.842], [6.654, 5.392, 6.238], [3.531, 3.508, 11.395], [2.144, 9.856, 12.056], [1.204, 1.643, 8.735], [1.164, 10.342, 13.235], [0.038, 7.099, 12.359], [8.974, 10.22, 12.461], [9.342, 4.727, 11.885], [7.882, 5.614, 7.243], [3.874, 9.891, 6.268], [2.011, 6.292, 8.733], [0.649, 2.856, 12.274], [6.551, 6.207, 9.986], [5.508, 2.968, 6.1], [2.015, 5.538, 11.999], [10.183, 0.298, 5.634], [0.75, 9.684, 6.197], [4.953, 0.424, 5.565], [7.763, 7.211, 9.499], [9.308, 1.839, 7.582], [3.134, 5.002, 10.897], [9.776, 0.274, 9.907], [4.337, 5.999, 11.119], [0.666, 5.363, 5.125], [6.073, 1.426, 6.247], [3.725, 6.947, 6.43], [9.153, 5.271, 6.399], [5.13, 4.514, 8.238], [2.416, 4.881, 9.441], [9.933, 3.34, 11.341], [10.303, 4.247, 5.94], [4.221, 5.457, 5.973], [10.078, 3.401, 9.729], [0.778, 0.12, 9.223], [2.645, 0.396, 17.274], [6.316, 4.717, 9.346], [3.804, 10.355, 7.832], [8.819, 2.155, 11.661], [2.442, 7.147, 5.494], [4.506, 8.368, 6.193], [0.769, 9.697, 7.83], [0.193, 8.203, 5.731], [6.411, 9.561, 10.718], [5.524, 0.398, 14.331], [7.91, 7.113, 7.894], [4.909, 0.551, 8.782], [2.39, 8.238, 12.209], [7.689, 4.542, 8.465], [4.427, 1.828, 9.642], [3.37, 6.848, 8.026], [3.58, 0.033, 12.359], [9.045, 6.763, 10.344], [8.734, 0.571, 11.125], [1.003, 6.512, 24.437], [0.994, 2.509, 22.869], [1.002, 5.035, 23.053], [4.501, 1.258, 24.449], [2.793, 1.188, 20.871], [2.756, 10.388, 19.309], [2.752, 5.361, 24.869], [1.004, 2.318, 20.776], [4.62, 3.555, 19.168], [9.696, 1.176, 20.905], [6.25, 3.921, 23.343], [6.253, 0.109, 24.875], [0.999, 1.254, 24.449], [7.999, 10.288, 23.055], [6.293, 1.007, 20.969], [4.618, 0.899, 19.072], [2.68, 8.987, 21.148], [8.106, 8.938, 19.279], [6.298, 4.83, 18.894], [4.637, 2.225, 20.733], [8.001, 6.51, 24.439], [4.497, 7.758, 22.861], [1.001, 10.29, 23.047], [9.716, 4.902, 19.47], [2.749, 2.551, 24.823], [7.996, 2.511, 22.863], [0.973, 1.17, 19.111], [9.74, 10.29, 19.388], [6.253, 7.8, 24.817], [8.0, 1.259, 24.447], [4.502, 10.286, 23.06], [2.751, 3.919, 23.347], [9.681, 3.68, 21.151], [1.009, 9.091, 19.04], [4.874, 6.092, 19.697], [9.826, 6.388, 21.033], [6.25, 9.172, 23.345], [9.75, 9.175, 23.333], [6.277, 10.057, 19.259], [3.046, 4.852, 19.588], [8.284, 0.909, 14.839], [4.501, 6.505, 24.444], [2.744, 7.803, 24.814], [9.743, 2.555, 24.825], [7.996, 7.76, 22.854], [0.907, 7.585, 20.527], [2.896, 3.649, 21.251], [9.752, 5.366, 24.867], [4.5, 5.034, 23.054], [9.662, 0.069, 17.396], [9.751, 7.806, 24.804], [4.294, 7.713, 20.753], [4.497, 2.507, 22.864], [2.749, 9.172, 23.339], [7.82, 6.032, 19.582], [6.143, 8.843, 12.117], [1.146, 3.849, 19.471], [6.219, 8.583, 21.067], [8.171, 7.614, 20.761], [9.752, 0.111, 24.865], [6.251, 5.359, 24.867], [9.818, 8.937, 21.151], [0.354, 1.592, 15.703], [7.912, 2.284, 20.725], [2.746, 0.109, 24.868], [6.286, 5.684, 17.168], [8.0, 5.038, 23.052], [1.003, 7.76, 22.85], [6.248, 2.552, 24.818], [9.749, 3.923, 23.348], [6.283, 3.627, 21.203], [6.006, 7.488, 14.685], [7.172, 0.503, 10.73], [6.544, 2.452, 16.353], [8.519, 3.553, 14.81], [4.794, 0.937, 16.612], [2.734, 4.796, 17.647], [1.106, 9.492, 16.392], [7.935, 3.535, 19.054], [10.411, 8.009, 15.936], [7.575, 5.738, 15.339], [3.507, 1.99, 14.313], [1.422, 4.252, 15.461], [6.808, 2.705, 14.231], [2.293, 3.699, 13.558], [9.96, 3.793, 17.532], [4.96, 7.749, 16.928], [8.001, 6.719, 12.923], [10.126, 1.303, 13.793], [2.594, 6.472, 20.728], [1.484, 3.027, 17.092], [8.6, 1.973, 17.001], [6.042, 4.76, 13.822], [7.283, 9.448, 14.091], [7.899, 0.974, 19.023], [0.494, 6.383, 18.846], [4.336, 8.859, 19.131], [1.291, 6.281, 16.654], [5.699, 6.666, 12.811], [5.285, 1.904, 12.292], [2.674, 8.076, 16.486], [6.08, 9.753, 17.323]]}, "structure_after_r2SCAN": {"cell_angstrom": [10.5, 10.5, 30.0], "elements": "O Si O O O Si Si Si Si O O Si O O Si O O Si O O O Si O O O O O Si Si Si O O O O O Si O Si O Si O O O Si Si O O O Si Si O O Si O Si O O O O O O Si O O Si O O O O O O Si Hf O O Hf O Hf O Hf O O Hf O Hf O O O O O Hf Hf Hf O O Hf O O O Hf O Hf O Hf O O O O Hf Hf Hf Hf O Hf O O O Hf O O O O O Hf O Hf O O O O Hf O O O O Hf O O O O O Hf O O O O O Ca O Ce O O Ca O O Ce Ca O Ca O Ce O Ce Ce O Ca O O O Ca Ce O O O", "tags": "000101101000011110101101111000110100010111000001100111101000011001010111222211211122221111112221221122221111221112222112212122111112211121222211111111111111111111111111111111", "positions_angstrom": [[9.705, 2.914, 5.206], [5.353, 4.503, 6.617], [2.316, 9.972, 5.731], [6.148, 3.664, 10.556], [0.91, 6.389, 7.547], [9.293, 6.298, 11.87], [4.382, 0.959, 13.391], [0.956, 6.766, 5.948], [1.564, 7.077, 11.619], [6.154, 0.969, 7.813], [7.594, 1.298, 5.645], [10.492, 2.656, 8.357], [0.578, 3.699, 7.261], [7.58, 8.703, 9.864], [4.948, 2.655, 10.993], [1.529, 7.19, 9.999], [1.68, 10.131, 10.461], [9.18, 1.547, 5.983], [5.197, 9.796, 9.76], [6.654, 5.392, 6.238], [3.579, 3.5, 11.304], [2.14, 9.894, 12.02], [1.204, 1.643, 8.735], [1.138, 10.265, 13.226], [0.121, 7.124, 12.328], [9.032, 10.307, 12.458], [9.627, 4.721, 11.914], [7.882, 5.614, 7.243], [3.874, 9.891, 6.268], [2.011, 6.292, 8.733], [0.836, 2.777, 12.101], [6.642, 6.205, 10.012], [5.508, 2.968, 6.1], [2.164, 5.571, 11.982], [10.183, 0.298, 5.634], [0.75, 9.684, 6.197], [4.953, 0.424, 5.565], [7.862, 7.193, 9.507], [9.308, 1.839, 7.582], [3.169, 4.981, 10.787], [9.759, 0.275, 9.861], [4.378, 5.98, 10.795], [0.666, 5.363, 5.125], [6.073, 1.426, 6.247], [3.725, 6.947, 6.43], [9.153, 5.271, 6.399], [5.13, 4.514, 8.238], [2.327, 4.847, 9.403], [10.085, 3.335, 11.271], [10.303, 4.247, 5.94], [4.221, 5.457, 5.973], [10.091, 3.479, 9.671], [0.767, 0.121, 9.208], [2.654, -0.794, 16.75], [6.315, 4.73, 9.352], [3.804, 10.355, 7.832], [8.939, 2.19, 11.576], [2.442, 7.147, 5.494], [4.506, 8.368, 6.193], [0.769, 9.697, 7.83], [0.193, 8.203, 5.731], [6.472, 9.544, 10.684], [5.357, 0.102, 14.293], [7.91, 7.113, 7.894], [4.909, 0.551, 8.782], [2.484, 8.278, 12.176], [7.689, 4.542, 8.465], [4.503, 1.784, 9.72], [3.37, 6.848, 8.026], [3.518, 0.2, 12.257], [9.164, 6.673, 10.281], [8.759, 0.609, 11.099], [0.948, 5.32, 23.884], [0.939, 1.317, 22.316], [0.947, 3.843, 22.5], [4.446, 0.066, 23.897], [2.666, 0.02, 20.337], [2.65, 9.204, 18.775], [2.697, 4.169, 24.317], [0.921, 1.127, 20.231], [4.476, 2.326, 18.525], [9.657, -0.023, 20.391], [6.195, 2.729, 22.79], [6.198, -1.083, 24.323], [0.944, 0.062, 23.896], [7.944, 9.096, 22.502], [6.221, -0.191, 20.45], [4.504, -0.303, 18.669], [2.66, 7.793, 20.567], [8.005, 7.734, 18.682], [6.224, 3.579, 18.106], [4.541, 1.076, 20.221], [7.946, 5.318, 23.887], [4.442, 6.566, 22.309], [0.946, 9.098, 22.495], [9.617, 3.752, 18.994], [2.694, 1.359, 24.271], [7.941, 1.319, 22.311], [0.856, -0.036, 18.531], [9.681, 9.08, 18.862], [6.198, 6.608, 24.264], [7.945, 0.067, 23.895], [4.447, 9.094, 22.508], [2.696, 2.727, 22.795], [9.667, 2.494, 20.631], [0.943, 7.9, 18.516], [4.853, 4.83, 19.134], [9.717, 5.207, 20.523], [6.195, 7.98, 22.792], [9.695, 7.983, 22.781], [6.217, 8.938, 18.767], [2.992, 3.702, 19.004], [8.145, 1.13, 14.705], [4.446, 5.313, 23.892], [2.689, 6.611, 24.262], [9.688, 1.363, 24.273], [7.941, 6.568, 22.302], [0.841, 6.406, 20.014], [2.877, 2.51, 20.687], [9.697, 4.174, 24.314], [4.445, 3.842, 22.501], [9.493, -1.154, 16.844], [9.696, 6.614, 24.252], [4.259, 6.503, 20.165], [4.442, 1.315, 22.312], [2.694, 7.98, 22.787], [7.74, 4.852, 18.911], [6.14, 8.812, 12.063], [1.142, 2.652, 18.898], [6.159, 7.384, 20.519], [8.072, 6.411, 20.175], [9.697, -1.081, 24.312], [6.196, 4.167, 24.315], [9.717, 7.735, 20.574], [0.207, 0.584, 15.56], [7.846, 1.084, 20.262], [2.691, -1.083, 24.316], [6.131, 4.726, 16.47], [7.945, 3.846, 22.499], [0.948, 6.568, 22.298], [6.193, 1.36, 24.266], [9.694, 2.731, 22.796], [6.179, 2.42, 20.655], [6.088, 7.304, 14.501], [7.192, 0.511, 10.74], [6.382, 2.147, 16.644], [8.09, 4.083, 14.487], [4.724, 0.35, 16.488], [2.609, 3.784, 17.01], [0.893, 8.535, 15.754], [7.924, 2.376, 18.656], [10.043, 6.92, 15.588], [8.034, 6.207, 15.282], [3.587, 1.915, 14.428], [0.808, 3.134, 14.853], [6.331, 3.251, 14.7], [2.562, 3.634, 13.432], [9.861, 2.755, 17.092], [4.641, 7.018, 16.29], [8.044, 6.6, 12.808], [10.148, 1.408, 13.691], [2.555, 5.294, 20.164], [1.445, 1.994, 16.576], [8.502, 0.993, 16.785], [5.058, 4.779, 13.557], [7.135, 9.417, 14.073], [7.87, -0.199, 18.599], [0.419, 5.234, 18.37], [4.322, 7.656, 18.51], [0.95, 5.248, 16.191], [5.695, 6.565, 12.592], [5.335, 1.957, 12.407], [2.358, 7.008, 15.707], [6.096, 9.051, 16.785]]}, "run_times": ["melt and quench of 2 cells with the learned potential PET-MAD, 64 runs (174 atoms): 2,897 to 6,172 s each on 4 vCPUs (AMD EPYC, Intel Xeon).", "r²SCAN relaxation, 128 runs (174 atoms): 492 to 6,508 s each on 16 vCPUs (AMD EPYC, Intel Xeon).", "HSE06 single point, 3 runs (174 atoms): 1,021 to 1,399 s each on 16 vCPUs (Intel Xeon)."]}